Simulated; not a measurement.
{"material": "amorphous Si₅₁B₄₉ oxide", "nominal_atomic_percent": {"B": 17.79, "O": 63.7, "Si": 18.51}, "how_its_cells_were_made": "The learned potential PET-MAD-S 1.6 cooled 6 melts of about 101 atoms (starting temperature 4200 to 4500 K) at 110 to 120 K/ps, with its pressure corrected to DFT's, to 45% of their starting temperature, and then to 300 K in a few ps. VASP, in r²SCAN+rVV10 without spin, then relaxed each glass's atoms and volume at 0 K. Springs kept the hot anions from pairing. So fast a quench leaves more disorder than a real glass has, and the composition may really crystallise or unmix.", "cell": "Number 4 of 6. One cell's values scatter about the glass's.", "atoms_in_the_cell": {"B": 18, "O": 65, "Si": 19}, "structure": {"method": "A learned potential's quench, last relaxed in r²SCAN+rVV10 by our DFT code.", "cubic_cell_side_angstrom": 11.524, "positions_angstrom": {"B": [[10.07, 0.42, 3.87], [6.21, 6.59, 0.67], [3.51, 8.75, 10.0], [9.21, 0.62, 11.04], [8.75, 2.93, 0.41], [10.74, 6.79, 0.53], [10.78, 4.06, 6.22], [10.4, 2.89, 4.1], [9.96, 6.33, 7.01], [6.29, 0.6, 2.21], [1.29, 3.0, 7.13], [9.48, 9.63, 3.28], [6.72, 3.09, 10.4], [3.43, 10.95, 8.73], [4.22, 3.46, 4.01], [5.38, 7.07, 9.87], [1.74, 8.62, 5.39], [2.7, 7.76, 3.22]], "O": [[9.0, 8.77, 2.36], [5.85, 10.89, 10.53], [2.46, 7.81, 4.57], [9.51, 1.83, 0.08], [11.12, 6.91, 7.36], [6.85, 9.02, 4.05], [6.87, 5.13, 7.15], [0.47, 8.62, 9.14], [6.29, 6.8, 10.85], [4.29, 10.66, 7.72], [0.48, 0.14, 9.74], [4.74, 3.76, 7.89], [1.67, 8.33, 6.73], [2.77, 8.87, 2.41], [7.25, 6.96, 1.49], [4.82, 1.47, 6.54], [10.36, 3.0, 5.45], [6.46, 0.18, 3.51], [4.56, 3.77, 5.29], [9.57, 7.45, 0.24], [2.57, 2.89, 6.72], [10.03, 11.09, 11.32], [3.2, 11.52, 2.25], [5.15, 6.19, 8.86], [2.95, 6.52, 2.68], [1.0, 9.65, 4.86], [9.51, 10.99, 3.03], [5.27, 6.9, 3.68], [6.0, 1.97, 10.08], [3.67, 2.23, 3.72], [10.86, 5.85, 1.52], [0.71, 9.69, 0.0], [6.7, 4.19, 9.61], [2.58, 7.97, 10.59], [10.82, 3.96, 3.35], [2.81, 2.35, 1.23], [1.64, 2.4, 10.43], [4.78, 8.3, 9.84], [7.68, 6.39, 4.75], [0.43, 3.44, 1.02], [10.89, 9.56, 6.91], [10.7, 0.05, 5.04], [9.9, 5.07, 6.46], [9.98, 9.13, 4.46], [10.03, 1.72, 3.47], [5.03, 9.81, 1.31], [6.22, 7.56, 6.19], [3.1, 10.02, 9.66], [9.3, 3.87, 1.2], [0.52, 4.04, 6.72], [8.21, 0.46, 10.13], [2.89, 0.68, 8.8], [4.49, 10.04, 3.93], [0.32, 7.08, 11.33], [7.05, 0.0, 1.24], [0.73, 0.76, 0.74], [7.48, 3.12, 0.0], [5.32, 1.48, 1.84], [7.47, 9.18, 0.23], [6.14, 10.78, 5.88], [0.77, 2.08, 7.99], [8.76, 6.98, 7.15], [4.43, 4.36, 3.02], [5.09, 6.03, 1.18], [6.58, 0.33, 8.16]], "Si": [[5.43, 0.08, 7.06], [8.34, 8.1, 1.07], [10.77, 4.25, 1.76], [4.46, 5.93, 2.67], [1.0, 8.36, 10.64], [6.48, 7.51, 4.55], [0.12, 11.17, 11.25], [5.86, 4.81, 8.37], [6.33, 10.29, 0.44], [1.46, 1.32, 9.24], [3.85, 10.05, 2.44], [0.27, 8.36, 7.58], [1.37, 2.25, 0.5], [6.66, 0.53, 9.74], [4.17, 2.94, 6.63], [11.01, 10.01, 5.36], [6.01, 10.39, 4.35], [7.43, 6.44, 6.4], [3.74, 1.53, 2.26]]}}, "density": {"method": "The volume that VASP's r²SCAN+rVV10 gave after the learned potential's quench.", "known_error": "It was 4% from the measured density (root mean square) in 45 oxide glasses and dense films.", "g_per_cm3": 1.92}, "thermal_conductivity": {"method": "Calculated by the harmonic theory of Allen and Feldman, in r²SCAN+rVV10 without spin, by our plane-wave PAW DFT code. That relaxed the cell's atoms again at its volume, to 0.003 eV/Å, and found its force constants by perturbation theory, at 500 eV and Γ. They were interpolated to 4×4×4 wavevectors, with the long-ranged forces of the Born charges. A mode's diffusivity sums its couplings to the others by the heat flux, and we gave that sum's delta function a Gaussian's standard deviation of 1.8 meV, which is four spacings of the lower half of the modes. The modes have Bose–Einstein statistics, and the structure is frozen at every temperature. Anharmonicity, the long free paths of sound waves, any electrons' heat and a film's interfaces are left out.", "known_error": "It usually reads low, and it failed its check on films. For about 55 bulk oxide glasses at room temperature, it gave a median 0.8 of the measured value, and 0.65 to 1.1 for eight in ten. About a quarter of those were measured as diffusivities, which we multiplied by our own heat capacities. For 19 oxide and nitride films the median was 0.8 too, but that range was 0.5 to 1.6, and it predicted the changes between one laboratory's films no better than assuming none. In–Zn and In–Ga–Zn oxides read 0.45 to 0.75, and no oxide of Hf or Zr could be checked. Other temperatures are nearly unchecked, and the cold values can be much lower still, as Si₃N₄'s was at 100 K.", "at_300_k_w_per_m_k": 0.636, "along_x_y_and_z_at_300_k_w_per_m_k": [0.547, 0.722, 0.639], "by_temperature_w_per_m_k": {"100 K": 0.322, "150 K": 0.433, "200 K": 0.518, "250 K": 0.583, "300 K": 0.636, "400 K": 0.715, "500 K": 0.77, "600 K": 0.809}}, "dielectric_response": {"method": "Perturbation theory in r²SCAN+rVV10 by our DFT code, on a shifted 2×2×2 mesh, with the ions' part from the harmonic modes at Γ. One soft mode can dominate that part in a cell.", "known_error": "These weren't themselves checked against measurements. In 356 oxide cells both constants were a median 2% above those of a method in VASP, whose static constant erred by about 25% against measured oxides. That one was 1.6 to 1.8 times too high for five of nine films with much La or Zr, and only 0.4 to 0.6 of the four highest measured constants, those of Nb₂O₅, SrTa₂O₆, LaLuO₃ and a bismuth borate.", "electronic_dielectric_constant": 2.05, "static_dielectric_constant": 3.31, "mean_born_charges_e": {"B": 2.21, "O": -1.54, "Si": 3.18}}, "run_times": ["r²SCAN+rVV10 relaxation, perturbation theory with a field and Allen–Feldman sums in our DFT code (102 atoms): 461 s on 16 vCPUs (AMD EPYC)."]}